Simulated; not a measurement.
{"material": "A free film of polar orthorhombic (Pca2₁) Hf0.5Zr0.5O2 with (011) faces, 8 layers of cations thick, at its crystal's own lattice, with 1 × (O replaced by 2 F) on each face of the cell", "series": ["A free film of polar orthorhombic (Pca2₁) Hf0.5Zr0.5O2 with (011) faces, 8 layers of cations thick, at its crystal's own lattice, with both faces ended alike. What changes is the ending.", "A free film of a compound in the phase polar orthorhombic (Pca2₁) with (011) faces, 8 layers of cations thick, at its crystal's own lattice, with 1 × (O replaced by 2 F) on each face of the cell. What changes is the compound.", "A free film of Hf0.5Zr0.5O2 with faces that come from the fluorite cube's {110}, 8 layers of cations thick, at its crystal's own lattice, with 1 × (O replaced by 2 F) on each face of the cell. What changes is the phase and its face.", "A free film of polar orthorhombic (Pca2₁) Hf0.5Zr0.5O2 with (011) faces, 8 layers of cations thick, at its crystal's own lattice, with n × (O replaced by 2 F) on each face of the cell. What changes is the number n."], "method": "Plane-wave PAW DFT in VASP 6.6.1, with static nuclei and a 600 eV cutoff, on a neutral periodic film of Zr8Hf8O30F4 with 14 Å of vacuum and a dipole correction. It was cut from the crystal's r²SCAN+rVV10 structure (indexed on a cell of 5.248, 5.039 and 5.061 Å at 90.0°, 90.2° and 90.0°), with a face of 5.248 × 7.142 Å at 89.9°. Hf and Zr fill alternate planes, which cross the film. Energies are on a 2×1 k-mesh that is shifted off Γ. Levels are on a 2×2 one with Γ, which can miss a band's edge, and so are HSE06's energies, as differences from r²SCAN+rVV10's. One-shot HSE06 is HSE06's energy and levels on r²SCAN+rVV10's orbitals, without self-consistency. There is no vibrational energy, substrate or electrode. The learned potential PET-MAD, with an electrostatic term of ours, relaxed 1229 arrangements of a face on 2 cuts of the crystal, with the inside held, and then 55 whole films. It also relaxed 4 starts made from the forms that like films take at another thickness or strain, in a smaller cell or in a like compound, or from its own with Hf and Zr exchanged. This film comes from such a start. With steps from PET-MAD, r²SCAN+rVV10 relaxed 14 structures, and this is the lowest that keeps the phase. The others ended -0.13, -0.13, +0.14, -0.18, -0.18, -0.18, -0.18, -0.18, -0.27, -0.27, -0.31, -0.32 and -0.34 eV from it. No larger cell was searched, and no other phase unless this film or a like one fell into it. Every atom was free, with no symmetry. The other functionals' values are single points on that structure and on its crystal's. By our own marks, a film keeps its phase if at most a twentieth of its middle layers' bonds break, as few are new, and as vectors they lie within 0.35 Å of the crystal's on average. A bond that moves by over 1.2 Å counts as broken.", "known_errors": ["We have no measured energy for this sort of ending.", "The crystals' ionisation energies in HSE06, one-shot or self-consistent, against 9 from photoemission on oxides and GaN: 7% off on average (our mark is 10%), and 3 are too large in size; the changes between them are 71% off (mark 50%), and 24 of 27 go the right way. This missed our marks.", "A search with twice the effort, from another seed, found a lower form, by over 0.02 J/m², in 3 of 34 films with an ending or moved ions that keep their phase. The largest gain was 0.09 J/m², or 8% of their mean surface energy.", "The records give the forms so found, but a film with no such start may have missed as much.", "In PBEsol, Quantum ESPRESSO's energies for each area differ from VASP's by 1.1% on average, in 82 of our bare films.", "On average over the 306 of our bare Hf0.5Zr0.5O2 films that had both, one-shot HSE06 differs from self-consistent HSE06 by 0.2% in the energy for each area, +0.05 eV (+0.6%) in the ionisation energy and +0.13 eV (+2.4%) in the gap."], "doubts": ["Some of these results are doubtful; see the notes after them."], "thickness_at_the_crystal's_density_nm": 1.43, "r²SCAN+rVV10_phase": "Of the 81 bonds that its middle has as cut, it has broken 0, and it has made 1 new. As vectors they lie 0.18 Å from the crystal's. The coordination there is 6.4. So it keeps its phase. It is only metastable, as another film that was found lies 0.34 eV a cell (21 meV per cation) lower in r²SCAN+rVV10, at the same lattice. Of the 81 bonds that that one's middle has as cut, it has broken 6, and it has made 3 new. As vectors they lie 0.46 Å from the crystal's. The coordination there is 6.2. So it has left its phase, as it was cut. Of the compound's crystals that we calculated, each turned and strained to fit, the nearest to its middle is tetragonal (P4₂/nmc), with the atoms a root-mean-square 0.35 Å off, and the next is non-polar orthorhombic (Pbcn), at 0.39 Å. That is no close fit.", "energies": {"about": "The film's energy over that of its crystal and the gases, for the area of its two faces, so it's their mean. The cell takes up 4 HF and gives off 2 H2O, as free molecules at 0 K.", "excess_energy_J_per_m2": {"r²SCAN+rVV10": 0.76, "r²SCAN": 0.525, "PBEsol": 0.513, "LDA": 0.642, "one-shot HSE06": 0.442, "spread_as_percent_of_the_main_value": 42}, "the_compound's_usual_phase": "monoclinic (P2₁/c)", "the_film's_energy_over_that_phase's_crystal_and_the_gases_meV_per_cation": {"r²SCAN+rVV10": 261.0, "r²SCAN": 208.3, "PBEsol": 205.2, "LDA": 231.1, "one-shot HSE06": 195.3}, "its_own_crystal's_part_of_that_meV_per_cation": {"r²SCAN+rVV10": 38.7, "r²SCAN": 54.6, "PBEsol": 55.2, "LDA": 43.3, "one-shot HSE06": 66.1}, "coverage": "2.67 × (O replaced by 2 F) per nm²", "energy_of_the_change_from_the_bare_film_eV": {"for": "each (O replaced by 2 F)", "r²SCAN+rVV10": -2.982, "r²SCAN": -2.929, "PBEsol": -2.665, "LDA": -2.891, "one-shot HSE06": -2.792, "methods_agree_on_the_sign": "yes"}}, "r²SCAN+rVV10_stress": {"about": "The film's stress beyond its crystal's, as the mean of its two faces. It's positive where a face would shrink, and x is along the cell's first axis.", "excess_stress_N_per_m": {"xx": -1.34, "yy": -0.13, "xy": -0.26}}, "r²SCAN+rVV10_polarisation": {"the_crystal's_bound_charge_by_formal_charges": "0.91 e on each face of the cell (39 μC/cm²), positive on the bottom", "cations'_mean_shift_against_the_anions_along_x_y_and_the_normal_A": {"in_the_crystal": [0.016, 0.204, -0.203], "in_the_film's_middle": [0.011, 0.194, -0.066]}, "about_that_shift": "The film's is the crystal's, plus the mean change in each middle cation's offset from the centre of the 8 anions that are its nearest in the unstrained crystal.", "that_shift_in_the_middle_along_the_crystal's_as_percent_of_it": 64}, "levels_eV": {"the_top's_vacuum_over_the_bottom's": {"r²SCAN+rVV10": 1.51, "r²SCAN": 1.51, "PBEsol": 1.34, "LDA": 1.35}, "about_the_edges": "Against the vacuum beside each face. The film's own edges are its last filled and first empty levels, wherever in the film they lie. The crystal's edges are those of the bulk, placed by the mean potential at the middle layers' cations, so they leave out surface states and confinement.", "the_film's_own_edges": {"r²SCAN+rVV10": {"top": {"ionisation_energy": 8.5, "electron_affinity": 5.04}, "bottom": {"ionisation_energy": 6.99, "electron_affinity": 3.53}, "gap": 3.46}, "one-shot HSE06": {"top": {"ionisation_energy": 9.27, "electron_affinity": 4.56}, "bottom": {"ionisation_energy": 7.76, "electron_affinity": 3.05}, "gap": 4.71}}, "the_crystal's_edges": {"r²SCAN+rVV10": {"top": {"ionisation_energy": 9.02, "electron_affinity": 4.44}, "bottom": {"ionisation_energy": 7.51, "electron_affinity": 2.93}, "gap": 4.58}, "one-shot HSE06": {"top": {"ionisation_energy": 9.77, "electron_affinity": 3.97}, "bottom": {"ionisation_energy": 8.26, "electron_affinity": 2.46}, "gap": 5.79}}, "change_in_the_crystal's_ionisation_energy_from_the_bare_film_as_the_faces'_mean": {"r²SCAN+rVV10": 2.01, "one-shot HSE06": 2.01, "methods_agree_on_the_sign": "yes"}}, "r²SCAN+rVV10_structure": {"about": "Coordinations are Hoppe's effective ones, with their weighted bond lengths. An anion's charge is Bader's, with its hydrogens'. A face's anions are those down to 1.2 Å under its outer layer of cations.", "space_group_within_0.05_A": "P1", "its_cut_leaves_two_like_faces": false, "the_crystal": {"coordination": 6.8, "bond_A": 2.139, "bader_charge_e": 2.67, "anions": ["4 O on 3 cations at 2.11 Å, -1.33 e", "4 O on 4 cations at 2.18 Å, -1.34 e"]}, "layers_of_cations_from_the_top": {"coordination": [5.7, 6.2, 6.6, 6.3, 6.5, 6.3, 6.9, 5.7], "bond_A": [2.07, 2.122, 2.126, 2.119, 2.128, 2.119, 2.14, 2.075], "bader_charge_e": [2.67, 2.66, 2.67, 2.67, 2.67, 2.66, 2.68, 2.64]}, "spacings_between_them_A": [1.528, 1.969, 1.675, 1.895, 1.72, 1.967, 1.477], "their_changes_from_the_crystal's_percent": [-14.0, 9.8, -5.7, 5.6, -3.2, 9.6, -16.8], "each_face's_anions_and_any_foreign_ones_inside": {"top": ["1 F on 1 cation at 1.91 Å, -0.69 e", "1 F on 2 cations at 2.17 Å, -0.78 e", "1 O on 2 cations at 1.98 Å, -1.21 e", "3 O on 3 cations at 2.09 Å, -1.30 e"], "bottom": ["1 F on 1 cation at 1.91 Å, -0.70 e", "1 F on 2 cations at 2.18 Å, -0.80 e", "3 O on 3 cations at 2.10 Å, -1.29 e"]}, "cell_A": [[5.248, 0.0, 0.0], [0.018, 7.142, 0.0], [0.0, 0.0, 30.3]], "fractional_positions": {"F": "0.5164 0.2232 0.7690; 0.3204 0.9584 0.7164; 0.6779 0.6309 0.2991; 0.9845 0.9426 0.2310", "O": "0.2529 0.5036 0.7084; 0.8027 0.8952 0.7064; 0.7265 0.4676 0.6996; 0.1209 0.2205 0.6646; 0.6126 0.1570 0.6490; 0.2148 0.7504 0.6479; 0.7112 0.7063 0.6375; 0.3252 0.4686 0.6005; 0.8407 0.4004 0.5919; 0.2572 0.0058 0.5876; 0.7580 0.9686 0.5824; 0.1255 0.7248 0.5423; 0.6272 0.6586 0.5300; 0.2141 0.2516 0.5279; 0.7113 0.2167 0.5236; 0.3459 0.9669 0.4847; 0.8513 0.9134 0.4706; 0.2817 0.5052 0.4688; 0.7747 0.4695 0.4653; 0.1282 0.2242 0.4267; 0.6189 0.1502 0.4093; 0.2237 0.7559 0.4092; 0.7187 0.7181 0.4038; 0.8412 0.4041 0.3605; 0.3185 0.4713 0.3572; 0.2554 0.0161 0.3514; 0.7536 0.9645 0.3399; 0.1706 0.7357 0.3013; 0.2648 0.2468 0.2890; 0.7784 0.2450 0.2879", "Zr": "0.4490 0.2549 0.7076; 0.9391 0.9785 0.6498; 0.4489 0.7480 0.5867; 0.9622 0.4774 0.5311; 0.4669 0.2396 0.4697; 0.9566 0.9886 0.4074; 0.4559 0.7579 0.3515; 0.0292 0.4664 0.3049", "Hf": "0.5132 0.7155 0.6957; 0.0081 0.4919 0.6527; 0.5129 0.2285 0.5857; 0.0124 0.9999 0.5308; 0.5287 0.7324 0.4670; 0.0237 0.5021 0.4159; 0.5365 0.2297 0.3420; 0.0265 0.0171 0.2910"}}, "notes_on_the_results": {"doubts": ["By formal charges, the crystal's polarisation and any moved ions leave over 11 μC/cm² on each face. So its energy and stress include those of the field and the changed polarisation throughout it, and aren't its faces' own.", "The bare film that its change counts from is only metastable, 0.35 J/m² over one that has left the phase, in r²SCAN+rVV10.", "No barrier towards the lower film was calculated, so this one may only rest on a shoulder on the way there."]}, "run_times": ["a crystal's r²SCAN+rVV10 relaxation in VASP, with steps from PET-MAD, 5 runs (12 to 24 atoms): 246 to 776 s each on 16 vCPUs (AMD EPYC, Intel Xeon).", "a search of the faces with the learned potential PET-MAD, 6 runs (48 to 50 atoms): 277 to 866 s each on 16 vCPUs (AMD EPYC, Intel Xeon).", "a film's r²SCAN+rVV10 relaxation in VASP, with steps from PET-MAD, 29 runs (48 to 50 atoms): 423 to 2,237 s each on 16 vCPUs (AMD EPYC, Intel Xeon).", "relaxations with the learned potential PET-MAD, 5 runs (48 to 50 atoms): 75 to 133 s each on 8 vCPUs (AMD EPYC, Intel Xeon).", "a film's single points in VASP, in r²SCAN+rVV10, r²SCAN, PBEsol and the LDA, with Bader's charges by critic2, 2 runs (48 to 50 atoms): 595 to 884 s each on 16 vCPUs (Intel Xeon).", "a film's one-shot HSE06 single point in VASP, after one in r²SCAN+rVV10, 2 runs (48 to 50 atoms): 780 to 980 s each on 16 vCPUs (AMD EPYC, Intel Xeon).", "a crystal's single points in VASP, in r²SCAN+rVV10, r²SCAN, PBEsol and the LDA, with Bader's charges by critic2 (12 atoms): 135 s on 8 vCPUs (AMD EPYC).", "a crystal's one-shot HSE06 single point in VASP, after one in r²SCAN+rVV10, 3 runs (12 atoms): 174 to 210 s each on 8 vCPUs (AMD EPYC).", "a crystal's single points in VASP, in r²SCAN+rVV10, r²SCAN, PBEsol and the LDA, with Bader's charges by critic2, 2 runs (12 atoms): 169 to 322 s each on 16 vCPUs (AMD EPYC).", "a film's HSE06 single point in VASP, after one in r²SCAN+rVV10 (48 atoms): 4,811 s on 32 vCPUs (AMD EPYC).", "a crystal's HSE06 single point in VASP, after one in r²SCAN+rVV10 (12 atoms): 1,441 s on 32 vCPUs (AMD EPYC).", "a molecule's r²SCAN+rVV10 relaxation in VASP, and its single points in the other functionals, 2 runs (2 to 3 atoms): 457 to 496 s each on 16 vCPUs (AMD EPYC)."]}